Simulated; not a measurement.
{"formula": "La2NHTe", "space_group": "I-4m2", "property": "phonon spectrum", "method": {"name": "harmonic phonons by finite displacements in r²SCAN", "program": "The DFT code for the forces and phonopy 4.13 for the interpolation, with our own scripts for the force constants and sums", "known_error": "In our tests of r²SCAN on insulators without moments, the highest optical frequency at Γ, without any longitudinal shift, was typically 1.3% from the measured one (91 crystals) and the entropy at 298 K 1.2% (62), with nine in ten within about 6 and 4%, but one soft polar mode was 30% too low."}, "notes": ["The force constants are from frozen waves at 10 distinct wavevectors, on a superlattice that is at least 11 Å across.", "The LO–TO splitting is from Born charges and ε∞ found by perturbation theory with r²SCAN.", "The optical frequencies at Γ are without the shift of the longitudinal modes.", "The sums over the modes are given whether or not the crystal survives to each temperature, and leave out anharmonicity and thermal expansion.", "An instability between the calculated wavevectors could be missed, as could a weak one to a uniform strain.", "The Debye temperature is that of a Debye spectrum with the same mean frequency, and can lie far from the usual one, which rests on the sound waves.", "The dispersion's lines are in the reciprocal axes of the conventional cell, and run from Γ up to the wave that doubles the primitive cell. A point with * is interpolated, which is least sure for the lowest branches, and can make a real mode imaginary. At ζ = 0 the longitudinal modes have their shift for that direction.", "Wavevectors q are in the reciprocal axes of the conventional cell.", "The values leave out spin–orbit coupling.", "The remaining notes are on the crystal's structure and ground state.", "With spin–orbit coupling a gap in r²SCAN is usually too narrow, so it needn't be nearer the real one than the gap without."], "caution": "The crystal's structure or ground state is in some doubt; see the notes after the results.", "values": {"has_imaginary_modes": false, "highest_frequency_cm-1": 1037, "optical_frequencies_at_gamma_cm-1": [83, 83, 94, 110, 110, 184, 299, 299, 420, 894, 1002, 1002], "highest_longitudinal_frequency_at_gamma_cm-1": 1029, "frequencies_at_zone_boundary_cm-1": {"q = (0, 0, 1)": [39, 39, 66, 66, 87, 92, 115, 115, 179, 300, 300, 475, 953, 1002, 1002], "q = (1/2, 0, 1/2)": [66, 76, 78, 89, 94, 103, 113, 164, 181, 305, 390, 458, 859, 1004, 1036], "q = (1/2, 1/2, 0)": [75, 98, 103, 107, 117, 121, 132, 169, 180, 307, 398, 410, 806, 1029, 1033]}, "dispersion_cm-1": {"(ζ, 0, 0)": {"ζ = 0": [0, 0, 0, 83, 94, 99, 110, 116, 184, 299, 420, 427, 894, 1002, 1029], "ζ = 1/4*": [46, 47, 79, 82, 89, 108, 112, 142, 174, 306, 384, 465, 876, 1003, 1034], "ζ = 1/2": [66, 75, 78, 87, 96, 103, 115, 162, 183, 305, 390, 458, 859, 1004, 1036], "ζ = 3/4*": [58, 64, 68, 71, 93, 101, 109, 152, 167, 302, 389, 446, 895, 1002, 1023], "ζ = 1": [39, 39, 66, 66, 87, 92, 115, 115, 179, 300, 300, 475, 953, 1002, 1002]}, "(ζ, ζ, 0)": {"ζ = 0": [0, 0, 0, 83, 94, 99, 110, 116, 184, 299, 420, 427, 894, 1002, 1029], "ζ = 1/8*": [31, 42, 59, 88, 89, 103, 117, 126, 177, 302, 420, 430, 883, 1007, 1029], "ζ = 1/4": [61, 72, 83, 94, 100, 112, 124, 146, 171, 307, 415, 429, 855, 1018, 1030], "ζ = 3/8*": [76, 90, 95, 100, 110, 126, 127, 163, 177, 309, 405, 418, 822, 1026, 1032], "ζ = 1/2": [75, 98, 103, 107, 117, 121, 132, 169, 180, 307, 398, 410, 806, 1029, 1033]}, "(0, 0, ζ)": {"ζ = 0": [0, 0, 0, 83, 83, 110, 110, 123, 184, 299, 299, 472, 953, 1002, 1002], "ζ = 1/4*": [13, 13, 25, 81, 81, 111, 111, 121, 184, 299, 299, 473, 953, 1002, 1002], "ζ = 1/2": [25, 25, 49, 75, 75, 113, 113, 115, 182, 300, 300, 474, 953, 1002, 1002], "ζ = 3/4*": [35, 35, 69, 69, 71, 105, 114, 114, 180, 300, 300, 474, 953, 1002, 1002], "ζ = 1": [39, 39, 66, 66, 87, 92, 115, 115, 179, 300, 300, 475, 953, 1002, 1002]}}, "density_of_states": {"bin_width_cm-1": 100, "percent_of_modes": [30, 30, 0, 12, 8, 0, 0, 0, 6, 1, 13]}, "mean_frequency_cm-1": 333, "mean_frequency_by_element_cm-1": {"La": 122, "N": 376, "H": 961, "Te": 87}, "debye_temperature_of_the_mean_frequency_K": 640, "widest_gap_cm-1": 331, "branch_groups": [{"branches": 9, "range_cm-1": [0, 184], "kinetic_energy_percent": {"La": 66, "Te": 33}}, {"branches": 3, "range_cm-1": [299, 475], "kinetic_energy_percent": {"N": 96}}, {"branches": 1, "range_cm-1": [806, 953], "kinetic_energy_percent": {"H": 99}}, {"branches": 2, "range_cm-1": [1002, 1037], "kinetic_energy_percent": {"H": 99}}], "zero_point_energy_meV_per_atom": 62.0, "vibrational_free_energy_meV_per_atom": {"50 K": 61, "100 K": 57, "200 K": 40, "298 K": 14, "600 K": -102, "1000 K": -310}, "vibrational_entropy_J_per_K_mol_atoms": {"50 K": 4.0, "100 K": 11.2, "200 K": 21.7, "298 K": 29.0, "600 K": 43.8, "1000 K": 55.8}, "isochoric_heat_capacity_J_per_K_mol_atoms": {"50 K": 7.6, "100 K": 12.9, "200 K": 17.2, "298 K": 19.5, "600 K": 22.8, "1000 K": 24.1}, "isochoric_specific_heat_at_298_K_J_per_g_K": 0.231, "mean_on_site_force_constant_N_per_m": {"La": 150, "N": 124, "H": 55, "Te": 61}, "rms_displacement_along_one_axis_at_298_K_Å": {"La": 0.08, "N": 0.089, "H": 0.148, "Te": 0.097}, "rms_displacement_along_one_axis_at_0_K_Å": {"La": 0.035, "N": 0.06, "H": 0.135, "Te": 0.04}, "rms_displacement_by_axis_at_298_K_Å": {"La": {"c": 0.081, "perpendicular to c": 0.08}, "N": {"c": 0.091, "perpendicular to c": 0.087}, "H": {"c": 0.16, "perpendicular to c": 0.142}, "Te": {"c": 0.104, "perpendicular to c": 0.094}}}, "structure": {"cell": {"a": 4.05, "c": 13.44}, "sites": [["La", "4e", 0, 0, 0.3465], ["N", "2c", 0, 0.5, 0.25], ["H", "2d", 0, 0.5, 0.75], ["Te", "2a", 0, 0, 0]], "relaxed_in": "r²SCAN", "starting_structure": "a calculated one from the Alexandria database"}, "ground_state": {"method": "r²SCAN", "program": "dft", "energy_above_hull_meV_per_atom": 0, "magnetic_order": "none"}, "notes_on_the_results": {"notes": ["The zone's boundary is listed only where a wave doubles the cell. The softest mode there has 94% of its kinetic energy on La, and moves the atoms mostly perpendicular to c.", "The remaining notes are on the crystal's structure and ground state.", "Without spin–orbit coupling, a narrow gap in r²SCAN of a compound of Sb, Te, Hg or Tl can be too wide as well as too narrow."]}, "run_times": {"this_property": ["r²SCAN single point, 27 runs: from 16 s (5 atoms, 256 k-points) to 79 s (10 atoms, 128 k-points) on 4 vCPUs (Intel Xeon), summing to 24 min.", "r²SCAN single point, 27 runs (20 atoms, 64 k-points): 19 to 45 s each on 16 vCPUs (Intel Xeon), summing to 13 min.", "r²SCAN DFPT permittivity and Born charges with their ground state (5 atoms, 243 k-points, further k-points of its own for the field's response): 81 s on 4 vCPUs (Intel Xeon).", "phonopy, phonon spectrum and thermal properties from given force constants (5 atoms): 3 s on 4 vCPUs (AMD EPYC).", "phonopy, phonon density of states from given force constants (5 atoms): 2 s on 4 vCPUs (AMD EPYC).", "phonopy, phonon dispersion from given force constants (5 atoms): 2 s on 4 vCPUs (AMD EPYC).", "Together these used 5.2 vCPU-hours."]}}